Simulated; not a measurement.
{"formula": "BaCa3Se4", "space_group": "P6_3/mmc", "property": "orbital make-up of the electronic states", "method": {"name": "r²SCAN+rVV10, with Löwdin's projections of the states", "program": "our DFT code", "known_error": "In our tests on 61 crystals, our DFT code and VASP agreed within 0.05 eV on a centre and 1 point on a share nine times in ten, but another choice of orbitals often changes a share by 10 to 60% of itself, and typically moves a centre by 0.1 eV, or by 0.3 for an early metal's d and 0.7 for a metal's p."}, "notes": ["Our DFT code projects the states on free atoms' orbitals, made orthogonal by Löwdin's method, and our own script averages over energy, so counts and shares are approximate.", "A shell's centre is the mean energy of the middle 80% of its filled states, over all its element's atoms, and its marks are the means around their 10% and 90% points. Its count includes its share of the bonds, so a formally empty shell has one too.", "Energies are from the valence-band top, and states are counted down to −17 eV. A shell may have gaps between its marks, so its centre is a mean and needn't be a level. Weight in a distant band can pull a mark far out, and the centre too.", "The shares of the highest filled and the lowest empty state are means over any states that are degenerate with them. Those within 0.3 eV can differ, since a flatter band nearby can outweigh that state.", "The rest of the states lies in shells that aren't named, such as most elements' outer s, or in no orbital, as between the atoms. Most metals' empty p shells aren't projected on, so their neighbours' counts and shares take in part of that weight.", "The empty d shells of Ba and Ca are projected on for the shares, and not for the counts.", "The d shells of Ba and Ca are wide enough to take in part of the neighbours' states, so their weight in the filled states can be too high.", "These states are calculated without spin–orbit coupling, which would split Ba 5p and Se 4p.", "The remaining notes are on the crystal's structure and ground state.", "The gap in r²SCAN+rVV10 is typically 20 to 30% too narrow, by our tests."], "structure": {"cell": {"a": 4.267, "c": 28.421}, "sites": [["Ba", "2c", "1/3", "2/3", 0.25], ["Ca", "2a", 0, 0, 0], ["Ca", "4f", "1/3", "2/3", 0.6181], ["Se", "4e", 0, 0, 0.1768], ["Se", "4f", "1/3", "2/3", 0.0591]], "relaxed_in": "r²SCAN+rVV10", "starting_structure": "a calculated one from the Alexandria database"}, "values": {"filled_shells": {"Ba 5p": {"electrons_per_atom": 6.0, "centre_eV": -12.42, "lower_mark_eV": -13.1, "upper_mark_eV": -11.1}, "Se 4p": {"electrons_per_atom": 5.4, "centre_eV": -1.49, "lower_mark_eV": -2.6, "upper_mark_eV": -0.8}}, "shares_within_0.3_eV_of_the_valence_band_top_percent": {"Se 4p": 94, "Ca 3d": 3, "Ba 5d": 2, "the rest": 2}, "shares_within_0.3_eV_of_the_conduction_band_bottom_percent": {"Ba 5d": 51, "Ca 3d": 36, "Se 4p": 5, "the rest": 8}, "shares_of_the_highest_filled_state_percent": {"Se 4p": 98, "the rest": 2}, "shares_of_the_lowest_empty_state_percent": {"Ca 3d": 46, "Ba 5d": 44, "Se 4p": 3, "the rest": 7}}, "ground_state": {"method": "r²SCAN+rVV10", "program": "our DFT code", "energy_above_hull_meV_per_atom": 37, "magnetic_order": "none"}, "notes_on_the_results": {"notes": ["The highest energy at which Ba 5p holds most of the states is −12.18 eV, and the next band begins 0.10 eV above that."]}, "run_times": {"this_property": ["Our DFT code, r²SCAN+rVV10 single point with density of states, 2 runs (16 atoms, 147 k-points, 675-point k-mesh for the density of states): 31 to 34 s each on 16 vCPUs (AMD EPYC).", "Of these, the runs added for the analysis of the shells (methods run: r²SCAN+rVV10) used 8.3 vCPU-minutes.", "Of these, the runs added for the analysis of the band edges (methods run: r²SCAN+rVV10) used 9.1 vCPU-minutes.", "A calculation may also rest on runs that weren't added for it."]}}